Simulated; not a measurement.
{"formula": "La4GaBiN", "space_group": "Cmcm", "property": "Bader charges", "method": {"name": "r²SCAN+rVV10, with Bader's analysis of the density", "program": "our DFT code", "known_error": "In our tests on over 100 crystals, our DFT code's and VASP's mean charges of an element differed by 0.01 e in the median, and by about 0.3 e at most, in perchlorates, where our DFT code's match a calculation with all the electrons."}, "notes": ["Sites are numbered by element in the order of the structure's list, and are given only where an element's atoms differ by 0.05 e or more.", "A Bader charge is not an oxidation state: in a salt it's usually smaller, and in an alloy it also counts how the atoms share the space.", "Our own script averages the atoms' charges, and gives any maximum of the density on a bond between two like atoms of a non-metal or metalloid to those atoms.", "Electrons between the atoms, as in an electride, count as an atom's unless the density has a maximum there.", "The values leave out spin–orbit coupling."], "structure": {"cell": {"a": 6.889, "b": 17.359, "c": 6.882}, "sites": [["La", "4c", 0, 0.0598, 0.25], ["La", "4c", 0, 0.4142, 0.25], ["La", "8d", 0.25, 0.25, 0], ["Ga", "4c", 0, 0.8835, 0.25], ["Bi", "4c", 0, 0.6081, 0.25], ["N", "4c", 0, 0.2787, 0.25]], "relaxed_in": "r²SCAN+rVV10", "starting_structure": "a calculated one from the Alexandria database"}, "values": {"mean_charges_e": {"La": 1.36, "Ga": -1.91, "Bi": -1.76, "N": -1.78}, "charges_of_unlike_sites_e": {"La1": 1.24, "La2": 1.51, "La3": 1.35}, "mean_basin_volumes_Å3": {"La": 25.8, "Ga": 40.6, "Bi": 46.5, "N": 15.3}}, "ground_state": {"method": "r²SCAN+rVV10", "program": "our DFT code", "energy_above_hull_meV_per_atom": 70, "magnetic_order": "none"}, "run_times": {"this_property": ["Our DFT code, r²SCAN+rVV10 single point with Bader charges (14 atoms, 200 k-points): 19 s on 16 vCPUs (AMD EPYC)."]}}